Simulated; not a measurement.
{"material": "amorphous SiO₂/largely crystalline HfO₂ with an oxide layer of 50% Mo and 50% Pm", "family": "dipole layers between amorphous silica and largely crystalline hafnia", "design": {"dopant": "Mo", "codopant": "Pm", "share": 50}, "added_cations_1e14_per_cm2": {"Mo": 3.63, "Pm": 3.63}, "method": "Learned potentials made this structure. NEP89 quenched the two films, and PET-MAD relaxed them, and then, with every mass set to 25 u, melted the middle of the stack at 5000 K, held it at 3200 K for 4.5 ps, cooled it to 1400 K in 9 ps and then to 100 K, and relaxed it. r²SCAN in our DFT code at 500 eV (PAW, Γ point, dipole correction) then relaxed it for up to 12 steps, towards 0.12 eV/Å. Atoms tagged 0 stayed where the potentials put them, and those tagged 2 moved as one body. The undoped stacks' and crystalline oxides' values were calculated beforehand in our DFT code, with the same PAW files. A threshold shift is the vacuum step of a blank, which is the same stack with a layer of HfO₂, less this stack's. The learned potential is poor for open 4f shells, so it melted La in place of Pm, and only the DFT relaxation tells the two apart. There Pm is trivalent, with its 4f electrons held in the core, so their levels are left out of the gap.", "check_against_measurements": "This method missed its check: for six elements, differences between mean shifts were 0.32 V off, where 0.25 was allowed and predicting no change gives 0.44. That supports a large change's direction, and not its size. The other quantities are unchecked. No measured shift was compared for Mo. No measured shift was compared for Pm.", "limits": "There is no silicon channel, gate metal or fixed charge, and the layer was put at the interface by hand. The potentials have no explicit long-range electrostatics. PET-MAD's energies favour large dipoles more than r²SCAN's do, so it probably exaggerates differences between layers. The slab's free faces can set its gap. The melt's height is fixed by an assumed volume for each oxide, which the added thickness mostly repeats.", "note": "This is one small glass. Its step scatters from glass to glass by 0.6 to 1.2 V, depending on the layer, so only the mean of many is a prediction. A state's shares are as our DFT code divides it among the atoms, and another division would give other shares.", "caution": "Some of these results are doubtful; see the notes after them.", "zero_of_the_shifts": "The blank only adds HfO₂ to HfO₂, which should shift nothing, yet its vacuum step lies 0.26 ± 0.05 V from that of the stack with no layer, for an unknown cause. So the zero of these shifts is unsure by about that much, and those from the blank were mostly more negative than the measured ones.", "threshold_shift_of_all_cells_V": {"mean": -0.366, "standard_error": 0.074, "cells": 124, "mean_from_the_stack_with_no_layer": -0.095}, "r2SCAN": {"vacuum_step_hafnia_less_silica_eV": -1.074, "slab_gap_eV": 2.103, "highest_filled_state_shares": {"O": 0.96, "Si": 0.02, "Hf": 0.0, "Pm": 0.02, "Mo": 0.0}, "lowest_empty_state_shares": {"O": 0.36, "Si": 0.0, "Hf": 0.05, "Pm": 0.0, "Mo": 0.59}, "threshold_shift_V": -0.716, "largest_force_left_eV_per_angstrom": 0.824, "dopants": {"Mo": {"effective_coordination_number": 4.45, "oxygen_bond_angstrom": 1.81, "share_of_its_oxygens_on_Si": 0.11, "share_of_its_oxygens_on_Hf": 0.44}, "Pm": {"effective_coordination_number": 5.18, "oxygen_bond_angstrom": 2.34, "share_of_its_oxygens_on_Si": 0.42, "share_of_its_oxygens_on_Hf": 0.32}}, "Si_O_Si_bridges": 44, "oxygens_on_one_Si": 8, "O_O_bonds": 0}, "structure_from_the_learned_potentials": {"cell_angstrom": [10.5, 10.5, 30.0], "elements": "O O Si O Si O Si O O O O Si O Si O O Si O O O O O O Si O O O O Si O O O Si Si Si O O Si O O Si O Si O O Si Si O O Si O Si Si O Si Si O O O O O O O O O O O Si O O Si Si Hf O O Hf O Hf Hf O O O O O O Hf O Hf O O O O O Hf Hf O Hf Hf O O Hf Hf O O Hf Hf Hf O O Hf O Hf O O O O O O Hf Hf O O O Hf O Hf O O O O O O O O O O O O Hf O O O Hf Hf O O O Pm O O Mo O O Mo Pm O Pm O Mo O O O Mo O O Pm O O O O", "tags": "11100011000100101010111111001111011110100100110001010000101110011011010122222211221222221121222212211121121121211122221212121121112111112112112111111111111111111111111111", "positions_angstrom": [[7.019, 2.519, 10.299], [3.442, 5.448, 10.088], [0.54, 6.293, 10.786], [10.055, 2.446, 8.95], [4.059, 4.326, 6.0], [10.076, 6.903, 7.791], [3.192, 5.479, 11.726], [7.135, 0.91, 12.373], [9.13, 8.247, 5.913], [6.52, 6.773, 7.754], [8.006, 0.011, 5.845], [4.941, 9.415, 10.363], [5.602, 4.932, 5.934], [1.937, 6.441, 5.692], [1.217, 7.336, 9.732], [5.473, 0.71, 6.582], [7.347, 4.865, 12.055], [7.048, 4.171, 7.986], [7.497, 6.498, 12.288], [9.766, 10.467, 7.698], [8.71, 0.534, 10.201], [5.488, 8.037, 9.757], [3.654, 9.779, 9.466], [2.867, 0.678, 9.37], [4.837, 3.401, 9.35], [9.911, 7.169, 11.564], [3.003, 5.303, 5.154], [2.064, 6.485, 7.317], [7.901, 10.236, 13.258], [8.745, 4.089, 12.213], [2.018, 3.432, 9.188], [3.448, 4.058, 12.383], [3.913, 1.186, 6.426], [8.334, 7.579, 11.455], [6.421, 3.782, 9.464], [4.721, 9.254, 11.94], [1.597, 5.823, 11.89], [9.46, 9.825, 6.208], [6.753, 4.967, 10.494], [7.665, 1.368, 8.039], [1.809, 9.397, 5.949], [8.023, 7.782, 9.861], [6.841, 5.403, 6.931], [6.835, 9.361, 7.958], [8.207, 8.995, 12.244], [0.518, 3.43, 9.815], [6.793, 7.977, 8.813], [0.389, 10.054, 5.424], [3.007, 0.001, 5.716], [3.716, 8.242, 12.75], [3.948, 2.685, 5.707], [3.448, 4.213, 9.048], [1.074, 7.456, 8.152], [0.328, 6.162, 5.387], [9.141, 1.09, 8.714], [9.542, 6.713, 6.265], [2.219, 8.61, 12.383], [3.537, 4.511, 7.48], [3.227, 1.5, 10.823], [6.009, 0.121, 10.182], [0.002, 4.958, 9.988], [3.166, 1.264, 7.872], [1.465, 8.93, 7.512], [0.714, 2.705, 11.275], [4.049, 6.696, 12.38], [2.218, 7.992, 5.187], [9.287, 0.306, 13.785], [7.235, 0.998, 10.724], [8.254, 5.712, 6.151], [1.311, 0.513, 9.911], [6.946, 0.243, 7.088], [1.629, 1.323, 11.358], [9.815, 8.867, 24.409], [2.812, 2.369, 22.84], [8.06, 4.773, 24.836], [8.064, 0.959, 23.321], [9.81, 2.372, 22.837], [4.562, 0.959, 23.324], [4.484, 5.146, 19.292], [8.459, 2.858, 15.494], [2.812, 7.617, 22.824], [1.063, 10.011, 24.841], [5.972, 9.237, 19.21], [8.066, 10.016, 24.842], [9.814, 5.09, 23.021], [6.314, 8.868, 24.413], [6.312, 10.344, 23.032], [1.065, 6.205, 23.304], [4.641, 3.746, 20.727], [8.044, 1.229, 21.11], [4.56, 10.015, 24.846], [1.009, 8.897, 20.565], [9.818, 7.618, 22.821], [2.814, 3.623, 24.422], [6.313, 3.626, 24.417], [8.061, 2.33, 24.793], [2.745, 2.516, 20.682], [9.812, 3.624, 24.419], [9.815, 10.344, 23.025], [8.038, 4.433, 17.462], [6.658, 3.121, 16.548], [8.196, 5.273, 19.235], [4.565, 2.328, 24.797], [5.997, 1.129, 19.372], [6.354, 7.7, 20.663], [1.063, 0.958, 23.319], [9.949, 2.405, 20.667], [1.104, 6.427, 21.176], [1.063, 7.569, 24.78], [9.869, 7.865, 20.745], [1.064, 4.767, 24.837], [1.104, 5.195, 19.428], [7.798, 3.752, 20.461], [4.471, 1.191, 21.272], [6.313, 5.091, 23.016], [8.066, 7.575, 24.775], [6.308, 2.37, 22.837], [2.815, 5.088, 23.023], [2.7, 7.854, 20.699], [8.064, 6.208, 23.302], [2.711, 3.844, 18.983], [4.565, 4.772, 24.838], [8.019, 6.542, 21.17], [2.813, 8.866, 24.412], [7.575, 1.705, 17.575], [7.834, 0.188, 19.092], [1.059, 2.324, 24.794], [4.639, 6.55, 21.094], [8.267, 9.002, 20.27], [6.344, 6.227, 19.2], [6.315, 7.62, 22.823], [0.169, 4.709, 14.652], [1.084, 1.286, 21.16], [4.103, 8.622, 14.302], [3.323, 1.241, 19.152], [1.075, 3.757, 20.915], [4.567, 7.574, 24.775], [8.192, 9.556, 17.385], [6.278, 2.513, 20.81], [2.813, 10.342, 23.028], [9.843, 6.483, 19.255], [3.247, 9.226, 19.102], [4.564, 6.206, 23.302], [9.497, 2.693, 17.343], [1.701, 7.029, 14.88], [6.972, 9.736, 14.512], [4.476, 9.145, 21.226], [9.872, 2.734, 13.632], [0.979, 5.482, 17.321], [6.276, 4.172, 13.034], [3.357, 9.063, 15.952], [9.974, 3.836, 19.045], [0.756, 2.407, 16.575], [4.486, 10.281, 19.776], [0.53, 9.057, 13.702], [4.156, 10.474, 16.654], [3.123, 2.405, 16.969], [1.686, 9.626, 15.701], [7.747, 8.671, 15.887], [3.534, 7.716, 16.973], [5.15, 2.464, 15.423], [6.705, 7.415, 16.311], [1.454, 5.439, 15.592], [5.246, 3.922, 17.863], [2.83, 6.389, 19.28], [4.84, 2.552, 13.134], [1.37, 0.82, 12.83], [2.876, 4.386, 15.504], [9.609, 1.267, 18.984], [9.182, 8.002, 15.179]]}, "structure_after_r2SCAN": {"cell_angstrom": [10.5, 10.5, 30.0], "elements": "O O Si O Si O Si O O O O Si O Si O O Si O O O O O O Si O O O O Si O O O Si Si Si O O Si O O Si O Si O O Si Si O O Si O Si Si O Si Si O O O O O O O O O O O Si O O Si Si Hf O O Hf O Hf Hf O O O O O O Hf O Hf O O O O O Hf Hf O Hf Hf O O Hf Hf O O Hf Hf Hf O O Hf O Hf O O O O O O Hf Hf O O O Hf O Hf O O O O O O O O O O O O Hf O O O Hf Hf O O O Pm O O Mo O O Mo Pm O Pm O Mo O O O Mo O O Pm O O O O", "tags": "11100011000100101010111111001111011110100100110001010000101110011011010122222211221222221121222212211121121121211122221212121121112111112112112111111111111111111111111111", "positions_angstrom": [[6.943, 2.514, 10.277], [3.465, 5.541, 10.02], [0.523, 6.329, 10.782], [10.055, 2.446, 8.95], [4.059, 4.326, 6.0], [10.076, 6.903, 7.791], [3.206, 5.552, 11.658], [7.108, 0.917, 12.306], [9.13, 8.247, 5.913], [6.52, 6.773, 7.754], [8.006, 0.011, 5.845], [4.929, 9.412, 10.346], [5.602, 4.932, 5.934], [1.937, 6.441, 5.692], [1.206, 7.37, 9.728], [5.473, 0.71, 6.582], [7.308, 4.819, 12.072], [7.048, 4.171, 7.986], [7.506, 6.451, 12.29], [9.766, 10.467, 7.698], [8.699, 0.541, 10.191], [5.494, 8.038, 9.762], [3.64, 9.763, 9.446], [2.867, 0.664, 9.361], [4.8, 3.41, 9.352], [9.887, 7.174, 11.555], [3.003, 5.303, 5.154], [2.064, 6.485, 7.317], [7.902, 10.206, 13.11], [8.661, 3.977, 12.075], [2.005, 3.475, 9.196], [3.448, 4.096, 12.234], [3.913, 1.186, 6.426], [8.311, 7.529, 11.417], [6.385, 3.8, 9.454], [4.696, 9.295, 11.922], [1.623, 5.874, 11.838], [9.46, 9.825, 6.208], [6.633, 4.957, 10.53], [7.665, 1.368, 8.039], [1.809, 9.397, 5.949], [8.031, 7.69, 9.81], [6.841, 5.403, 6.931], [6.835, 9.361, 7.958], [8.033, 8.991, 12.05], [0.498, 3.462, 9.811], [6.793, 7.977, 8.813], [0.389, 10.054, 5.424], [3.007, 0.001, 5.716], [3.658, 8.31, 12.729], [3.948, 2.685, 5.707], [3.43, 4.255, 9.048], [1.074, 7.456, 8.152], [0.328, 6.162, 5.387], [9.141, 1.09, 8.714], [9.542, 6.713, 6.265], [2.18, 8.711, 12.343], [3.537, 4.511, 7.48], [3.25, 1.512, 10.807], [5.972, 0.135, 10.128], [-0.014, 4.987, 9.977], [3.166, 1.264, 7.872], [1.465, 8.93, 7.512], [0.71, 2.717, 11.261], [4.022, 6.765, 12.373], [2.218, 7.992, 5.187], [9.329, 0.248, 13.558], [7.21, 0.994, 10.666], [8.254, 5.712, 6.151], [1.322, 0.528, 9.925], [6.946, 0.243, 7.088], [1.648, 1.357, 11.352], [9.361, 8.851, 23.705], [2.357, 2.354, 22.136], [7.606, 4.758, 24.132], [7.61, 0.944, 22.617], [9.355, 2.356, 22.133], [4.108, 0.944, 22.62], [4.031, 5.15, 18.516], [8.153, 2.761, 14.904], [2.357, 7.602, 22.12], [0.609, 9.996, 24.137], [5.656, 9.206, 18.609], [7.612, 10.0, 24.138], [9.359, 5.075, 22.317], [5.86, 8.853, 23.709], [5.858, 10.329, 22.328], [0.61, 6.19, 22.6], [4.176, 3.741, 19.986], [7.603, 1.221, 20.431], [4.106, 10.0, 24.142], [0.575, 8.872, 19.824], [9.364, 7.602, 22.117], [2.359, 3.607, 23.718], [5.858, 3.611, 23.713], [7.607, 2.314, 24.089], [2.304, 2.483, 19.959], [9.357, 3.608, 23.715], [9.36, 10.329, 22.321], [7.592, 4.298, 16.837], [6.283, 3.022, 15.849], [7.745, 5.248, 18.556], [4.11, 2.312, 24.093], [5.584, 1.122, 18.702], [5.905, 7.664, 19.982], [0.609, 0.943, 22.615], [9.519, 2.396, 20.002], [0.636, 6.417, 20.5], [0.609, 7.554, 24.076], [9.429, 7.849, 20.056], [0.609, 4.752, 24.133], [0.638, 5.173, 18.792], [7.342, 3.735, 19.793], [4.003, 1.14, 20.534], [5.859, 5.076, 22.312], [7.612, 7.56, 24.071], [5.854, 2.355, 22.133], [2.361, 5.072, 22.319], [2.265, 7.854, 19.973], [7.61, 6.193, 22.598], [2.236, 3.807, 18.26], [4.11, 4.756, 24.134], [7.576, 6.493, 20.48], [2.358, 8.851, 23.708], [7.186, 1.58, 16.887], [7.432, 0.163, 18.532], [0.604, 2.309, 24.09], [4.167, 6.521, 20.386], [7.821, 9.004, 19.773], [5.894, 6.163, 18.534], [5.861, 7.605, 22.119], [0.147, 4.803, 13.988], [0.653, 1.262, 20.462], [4.042, 8.721, 14.287], [2.884, 1.234, 18.391], [0.664, 3.735, 20.265], [4.112, 7.559, 24.071], [8.201, 9.385, 17.055], [5.804, 2.538, 20.107], [2.359, 10.327, 22.324], [9.378, 6.466, 18.574], [2.82, 9.142, 18.307], [4.109, 6.191, 22.598], [9.091, 2.628, 16.743], [1.598, 7.196, 14.711], [6.988, 9.677, 14.361], [4.015, 9.133, 20.436], [9.876, 2.678, 13.451], [0.411, 5.466, 16.712], [6.241, 4.152, 13.095], [3.46, 8.963, 16.018], [9.53, 3.817, 18.42], [0.345, 2.438, 15.837], [4.079, 10.289, 18.971], [0.69, 9.274, 13.848], [4.416, 10.298, 16.724], [2.8, 2.45, 16.338], [1.845, 9.715, 15.746], [7.825, 8.492, 15.567], [3.778, 7.391, 16.673], [4.68, 2.274, 14.836], [6.905, 7.128, 15.954], [1.211, 5.528, 15.145], [4.832, 3.782, 17.199], [2.337, 6.354, 18.594], [4.852, 2.516, 12.626], [1.425, 0.915, 12.85], [2.663, 4.544, 15.327], [9.214, 1.248, 18.356], [9.314, 8.011, 14.793]]}, "notes_on_the_results": {"known_limit": "Where our DFT code holds a lanthanide's 4f shell in the core, it uses pslibrary's PAW files with an added f projector. That projector was set by agreement with VASP, so a repeat in VASP isn't wholly independent. "}, "run_times": ["melt and quench of 2 cells with the learned potential PET-MAD, 64 runs (170 atoms): 2,472 to 7,018 s each on 4 vCPUs (AMD EPYC, Intel Xeon).", "r²SCAN relaxation in our DFT code, 126 runs (170 atoms): 130 to 1,284 s each on 16 vCPUs (AMD EPYC, Intel Xeon).", "HSE06 single point in our DFT code, 4 runs (170 atoms): 498 to 1,972 s each on 16 vCPUs (AMD EPYC, Intel Xeon)."]}